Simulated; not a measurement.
{"material": "Si₀.₄₆₈₇₅Ge₀.₅₃₁₂₅/Si₀.₉₀₆₂₅Sn₀.₀₉₃₇₅ on Si₀.₅Ge₀.₅(110)", "family": "junctions of silicon, germanium and tin", "design": {"substrate": "Si0.5Ge0.5", "face": "110", "first": "Si0.46875Ge0.53125", "second": "Si0.90625Sn0.09375"}, "junction": "Si₀.₄₆₈₇₅Ge₀.₅₃₁₂₅/Si₀.₉₀₆₂₅Sn₀.₀₉₃₇₅ on Si₀.₅Ge₀.₅(110)", "substrate": "Si0.5Ge0.5", "face": "110", "method": "VASP. Each layer is strained to the substrate's lattice and relaxed in r²SCAN+rVV10. Its band edges are HSE06's, plus the shift that spin–orbit coupling gives the valence edge in r²SCAN. A superlattice of the two, relaxed in r²SCAN, lines them up. An alloy's conduction edge is the centre of its lowest unfolded valley. Its valence edge comes from the centre of its cell's three top levels, split again by the standard three-band formula, with its parents' calculated splitting under this strain and the cell's own strength of spin–orbit coupling.", "check_against_measurements": {"summary": "Against 19 measured junctions on (001), the barrier for holes missed by 0.10 eV on average, which passed narrowly. Most were measured by only one laboratory each, 17 have pure silicon as one side, and only three differ in tin, by up to 10%. The four barriers for electrons all join silicon to alloys with at most 35% germanium, so those in germanium-rich or tin alloys are unchecked, as are junctions of germanium with its tin alloys, the (110) face and the gaps.", "properties": {"barrier for holes": {"bar": "met", "least_change_taken_as_resolved": "0.2 eV"}, "barrier for electrons": {"bar": "missed, with only four measured junctions against the six needed, though those were 0.05 eV off on average", "least_change_taken_as_resolved": "0.2 eV"}}}, "limits": "The atoms are at rest and the interfaces abrupt. Each layer is taken as coherent and uniform, whether or not it could be grown so. This method's gaps are mostly too small, by up to about 0.3 eV in cubic III–V compounds, 0.5 in cubic II–VI ones and 0.9 in ZnO, so it can close a narrow gap that is really open. Against the centre of the top levels in cells of 256 atoms, in r²SCAN without spin–orbit coupling, an alloy's valence edge was mostly within 0.04 eV, but up to 0.12 too low in alloys of very unlike anions, whose highest, partly localised level lay up to 0.18 above it. The small cell also mixes the valleys, so the conduction edge can lie 0.3 eV above the cell's lowest level, and is then uncertain by about 0.1.", "definition": "A barrier is the step in energy that a carrier meets in passing from the first layer into the second, as the mean of the superlattice's two interfaces. For electrons it is the second layer's conduction edge less the first's, and for holes the first layer's valence edge less the second's.", "barriers_eV": {"HSE06": {"electrons": -0.254, "holes": 0.142}, "HSE06 with spin–orbit coupling": {"electrons": -0.254, "holes": 0.147}}, "alignment_as_calculated": "of type II, with electrons in the second layer and holes in the first, whose edges lie 0.72 eV apart, though its smaller barrier is near enough to zero for the method's error to change the type", "first_layer": {"material": "Si0.46875Ge0.53125", "cell": "one special quasirandom structure of 32 atoms", "unstrained_a_by_Vegards_law_A": 5.548, "mean_strain_in_plane_percent": -0.13, "strain_along_growth_axis_percent": -0.18, "mean_tensile_stress_in_plane_GPa": 0.0, "mean_bond_lengths_A": {"Ge–Ge": 2.438, "Si–Ge": 2.395, "Si–Si": 2.359}, "band_gap_eV": {"HSE06": 1.03, "HSE06 with spin–orbit coupling": 0.97}, "HSE06_valleys_above_conduction_edge_eV": {"Δ": [0.03, 0.03, 0.0], "X": [0.16, 0.15, 0.11], "L": [0.4, 0.4, 0.41, 0.42], "Γ": [1.4]}, "splitting_of_top_two_valence_bands_from_its_parents_under_this_strain_eV": 0.011, "small_cells_own_highest_level_above_the_valence_edge_eV": 0.005, "structure_before_relaxing": {"cell_A": [[7.836, 0.0, 0.0], [0.0, 11.082, 0.0], [0.0, 0.0, 7.852]], "symbols": ["Ge", "Ge", "Ge", "Ge", "Ge", "Si", "Si", "Si", "Si", "Si", "Si", "Ge", "Si", "Ge", "Si", "Si", "Ge", "Si", "Ge", "Ge", "Ge", "Ge", "Ge", "Si", "Si", "Ge", "Ge", "Ge", "Si", "Si", "Ge", "Si"], "positions_A": [[0.0, 0.0, 0.982], [0.0, 1.385, 2.944], [1.959, 2.77, 2.944], [1.959, 4.156, 0.982], [0.0, 0.0, 4.908], [0.0, 1.385, 6.87], [1.959, 2.77, 6.87], [1.959, 4.156, 4.908], [0.0, 5.541, 0.982], [0.0, 6.926, 2.944], [1.959, 8.312, 2.944], [1.959, 9.697, 0.982], [0.0, 5.541, 4.908], [0.0, 6.926, 6.87], [1.959, 8.312, 6.87], [1.959, 9.697, 4.908], [3.918, 0.0, 0.982], [3.918, 1.385, 2.944], [5.877, 2.77, 2.944], [5.877, 4.156, 0.982], [3.918, 0.0, 4.908], [3.918, 1.385, 6.87], [5.877, 2.77, 6.87], [5.877, 4.156, 4.908], [3.918, 5.541, 0.982], [3.918, 6.926, 2.944], [5.877, 8.312, 2.944], [5.877, 9.697, 0.982], [3.918, 5.541, 4.908], [3.918, 6.926, 6.87], [5.877, 8.312, 6.87], [5.877, 9.697, 4.908]]}, "structure_after_relaxing": {"cell_A": [[7.836, 0.0, 0.0], [0.0, 11.082, 0.0], [0.0, 0.0, 7.832]], "symbols": ["Ge", "Ge", "Ge", "Ge", "Ge", "Si", "Si", "Si", "Si", "Si", "Si", "Ge", "Si", "Ge", "Si", "Si", "Ge", "Si", "Ge", "Ge", "Ge", "Ge", "Ge", "Si", "Si", "Ge", "Ge", "Ge", "Si", "Si", "Ge", "Si"], "positions_A": [[0.014, 0.024, 0.944], [0.004, 1.391, 2.952], [1.989, 2.793, 2.968], [1.958, 4.177, 0.953], [0.012, -0.035, 4.929], [0.03, 1.412, 6.835], [1.931, 2.793, 6.823], [1.958, 4.177, 4.92], [0.012, 5.572, 1.003], [0.03, 6.9, 2.952], [1.932, 8.288, 2.966], [1.96, 9.642, 0.979], [0.01, 5.52, 4.872], [0.025, 6.906, 6.839], [1.986, 8.288, 6.824], [1.96, 9.643, 4.895], [3.905, 0.024, 1.005], [3.913, 1.391, 2.953], [5.846, 2.794, 2.968], [5.877, 4.212, 0.979], [3.908, -0.035, 4.868], [3.889, 1.413, 6.836], [5.908, 2.794, 6.823], [5.877, 4.207, 4.896], [3.905, 5.572, 0.949], [3.888, 6.899, 2.952], [5.908, 8.289, 2.967], [5.878, 9.694, 0.975], [3.907, 5.52, 4.928], [3.892, 6.905, 6.839], [5.846, 8.289, 6.823], [5.878, 9.69, 4.899]]}}, "second_layer": {"material": "Si0.90625Sn0.09375", "cell": "one special quasirandom structure of 32 atoms", "unstrained_a_by_Vegards_law_A": 5.535, "mean_strain_in_plane_percent": 0.11, "strain_along_growth_axis_percent": -0.09, "mean_tensile_stress_in_plane_GPa": 0.4, "mean_bond_lengths_A": {"Si–Si": 2.37, "Si–Sn": 2.527, "Sn–Sn": 2.692}, "band_gap_eV": {"HSE06": 0.918, "HSE06 with spin–orbit coupling": 0.863}, "HSE06_valleys_above_conduction_edge_eV": {"Δ": [0.06, 0.06, 0.0], "X": [0.14, 0.17, 0.07], "L": [0.84, 0.86, 0.88, 0.88], "Γ": [1.89]}, "splitting_of_top_two_valence_bands_from_its_parents_under_this_strain_eV": 0.009, "small_cells_own_highest_level_above_the_valence_edge_eV": 0.066, "structure_before_relaxing": {"cell_A": [[7.836, 0.0, 0.0], [0.0, 11.082, 0.0], [0.0, 0.0, 7.823]], "symbols": ["Si", "Si", "Si", "Si", "Si", "Si", "Si", "Si", "Si", "Si", "Si", "Si", "Si", "Si", "Sn", "Si", "Si", "Si", "Si", "Si", "Si", "Si", "Si", "Si", "Si", "Si", "Si", "Si", "Si", "Sn", "Si", "Sn"], "positions_A": [[0.0, 0.0, 0.978], [0.0, 1.385, 2.933], [1.959, 2.77, 2.933], [1.959, 4.156, 0.978], [0.0, 0.0, 4.889], [0.0, 1.385, 6.845], [1.959, 2.77, 6.845], [1.959, 4.156, 4.889], [0.0, 5.541, 0.978], [0.0, 6.926, 2.933], [1.959, 8.312, 2.933], [1.959, 9.697, 0.978], [0.0, 5.541, 4.889], [0.0, 6.926, 6.845], [1.959, 8.312, 6.845], [1.959, 9.697, 4.889], [3.918, 0.0, 0.978], [3.918, 1.385, 2.933], [5.877, 2.77, 2.933], [5.877, 4.156, 0.978], [3.918, 0.0, 4.889], [3.918, 1.385, 6.845], [5.877, 2.77, 6.845], [5.877, 4.156, 4.889], [3.918, 5.541, 0.978], [3.918, 6.926, 2.933], [5.877, 8.312, 2.933], [5.877, 9.697, 0.978], [3.918, 5.541, 4.889], [3.918, 6.926, 6.845], [5.877, 8.312, 6.845], [5.877, 9.697, 4.889]]}, "structure_after_relaxing": {"cell_A": [[7.836, 0.0, 0.0], [0.0, 11.082, 0.0], [0.0, 0.0, 7.821]], "symbols": ["Si", "Si", "Si", "Si", "Si", "Si", "Si", "Si", "Si", "Si", "Si", "Si", "Si", "Si", "Sn", "Si", "Si", "Si", "Si", "Si", "Si", "Si", "Si", "Si", "Si", "Si", "Si", "Si", "Si", "Sn", "Si", "Sn"], "positions_A": [[-0.009, 0.05, 1.02], [-0.003, 1.442, 2.915], [1.938, 2.768, 2.914], [1.937, 4.123, 0.998], [0.091, 0.152, 4.852], [0.019, 1.417, 6.863], [1.959, 2.796, 6.862], [1.937, 4.127, 4.866], [0.001, 5.485, 1.002], [0.014, 6.901, 2.914], [1.955, 8.32, 2.925], [1.951, 9.823, 1.109], [-0.023, 5.513, 4.867], [-0.077, 6.799, 6.866], [1.852, 8.425, 6.833], [1.947, 9.835, 4.743], [3.94, 0.027, 0.999], [3.921, 1.442, 2.914], [5.895, 2.748, 2.931], [5.89, 4.104, 1.014], [3.832, 0.128, 4.867], [3.898, 1.415, 6.861], [5.875, 2.769, 6.842], [5.888, 4.105, 4.849], [3.908, 5.388, 1.111], [3.898, 6.893, 2.908], [5.875, 8.204, 2.823], [5.903, 9.714, 1.011], [3.926, 5.417, 4.749], [4.001, 6.802, 6.857], [6.001, 8.302, 6.972], [5.896, 9.712, 4.874]]}}, "superlattice_before_relaxing": {"cell_A": [[7.836, 0.0, 0.0], [0.0, 11.082, 0.0], [0.0, 0.0, 31.306]], "symbols": ["Ge", "Ge", "Ge", "Ge", "Ge", "Si", "Si", "Si", "Si", "Si", "Si", "Ge", "Si", "Ge", "Si", "Si", "Ge", "Si", "Ge", "Ge", "Ge", "Ge", "Ge", "Si", "Si", "Ge", "Ge", "Ge", "Si", "Si", "Ge", "Si", "Ge", "Ge", "Ge", "Ge", "Ge", "Si", "Si", "Si", "Si", "Si", "Si", "Ge", "Si", "Ge", "Si", "Si", "Ge", "Si", "Ge", "Ge", "Ge", "Ge", "Ge", "Si", "Si", "Ge", "Ge", "Ge", "Si", "Si", "Ge", "Si", "Si", "Si", "Si", "Si", "Si", "Si", "Si", "Si", "Si", "Si", "Si", "Si", "Si", "Si", "Sn", "Si", "Si", "Si", "Si", "Si", "Si", "Si", "Si", "Si", "Si", "Si", "Si", "Si", "Si", "Sn", "Si", "Sn", "Si", "Si", "Si", "Si", "Si", "Si", "Si", "Si", "Si", "Si", "Si", "Si", "Si", "Si", "Sn", "Si", "Si", "Si", "Si", "Si", "Si", "Si", "Si", "Si", "Si", "Si", "Si", "Si", "Si", "Sn", "Si", "Sn"], "positions_A": [[0.014, 0.024, 0.944], [0.004, 1.391, 2.952], [1.989, 2.793, 2.968], [1.958, 4.177, 0.953], [0.012, 11.047, 4.929], [0.03, 1.412, 6.835], [1.931, 2.793, 6.823], [1.958, 4.177, 4.92], [0.012, 5.572, 1.003], [0.03, 6.9, 2.952], [1.932, 8.288, 2.966], [1.96, 9.642, 0.979], [0.01, 5.52, 4.872], [0.025, 6.906, 6.839], [1.986, 8.288, 6.824], [1.96, 9.643, 4.895], [3.905, 0.024, 1.005], [3.913, 1.391, 2.953], [5.846, 2.794, 2.968], [5.877, 4.212, 0.979], [3.908, 11.047, 4.868], [3.889, 1.413, 6.836], [5.908, 2.794, 6.823], [5.877, 4.207, 4.896], [3.905, 5.572, 0.949], [3.888, 6.899, 2.952], [5.908, 8.289, 2.967], [5.878, 9.694, 0.975], [3.907, 5.52, 4.928], [3.892, 6.905, 6.839], [5.846, 8.289, 6.823], [5.878, 9.69, 4.899], [0.014, 0.024, 8.776], [0.004, 1.391, 10.785], [1.989, 2.793, 10.8], [1.958, 4.177, 8.785], [0.012, 11.047, 12.761], [0.03, 1.412, 14.667], [1.931, 2.793, 14.655], [1.958, 4.177, 12.752], [0.012, 5.572, 8.836], [0.03, 6.9, 10.784], [1.932, 8.288, 10.799], [1.96, 9.642, 8.812], [0.01, 5.52, 12.704], [0.025, 6.906, 14.672], [1.986, 8.288, 14.657], [1.96, 9.643, 12.728], [3.905, 0.024, 8.837], [3.913, 1.391, 10.786], [5.846, 2.794, 10.8], [5.877, 4.212, 8.811], [3.908, 11.047, 12.7], [3.889, 1.413, 14.668], [5.908, 2.794, 14.655], [5.877, 4.207, 12.729], [3.905, 5.572, 8.781], [3.888, 6.899, 10.784], [5.908, 8.289, 10.799], [5.878, 9.694, 8.807], [3.907, 5.52, 12.76], [3.892, 6.905, 14.672], [5.846, 8.289, 14.656], [5.878, 9.69, 12.731], [7.827, 0.05, 16.684], [7.833, 1.442, 18.58], [1.938, 2.768, 18.578], [1.937, 4.123, 16.662], [0.091, 0.152, 20.517], [0.019, 1.417, 22.527], [1.959, 2.796, 22.526], [1.937, 4.127, 20.531], [0.001, 5.485, 16.666], [0.014, 6.901, 18.578], [1.955, 8.32, 18.589], [1.951, 9.823, 16.774], [7.813, 5.513, 20.532], [7.759, 6.799, 22.53], [1.852, 8.425, 22.497], [1.947, 9.835, 20.407], [3.94, 0.027, 16.664], [3.921, 1.442, 18.579], [5.895, 2.748, 18.596], [5.89, 4.104, 16.678], [3.832, 0.128, 20.532], [3.898, 1.415, 22.526], [5.875, 2.769, 22.507], [5.888, 4.105, 20.513], [3.908, 5.388, 16.775], [3.898, 6.893, 18.573], [5.875, 8.204, 18.488], [5.903, 9.714, 16.676], [3.926, 5.417, 20.414], [4.001, 6.802, 22.522], [6.001, 8.302, 22.637], [5.896, 9.712, 20.539], [7.827, 0.05, 24.505], [7.833, 1.442, 26.4], [1.938, 2.768, 26.399], [1.937, 4.123, 24.483], [0.091, 0.152, 28.338], [0.019, 1.417, 30.348], [1.959, 2.796, 30.347], [1.937, 4.127, 28.352], [0.001, 5.485, 24.487], [0.014, 6.901, 26.399], [1.955, 8.32, 26.41], [1.951, 9.823, 24.595], [7.813, 5.513, 28.353], [7.759, 6.799, 30.351], [1.852, 8.425, 30.318], [1.947, 9.835, 28.228], [3.94, 0.027, 24.484], [3.921, 1.442, 26.399], [5.895, 2.748, 26.416], [5.89, 4.104, 24.499], [3.832, 0.128, 28.353], [3.898, 1.415, 30.347], [5.875, 2.769, 30.327], [5.888, 4.105, 28.334], [3.908, 5.388, 24.596], [3.898, 6.893, 26.394], [5.875, 8.204, 26.309], [5.903, 9.714, 24.496], [3.926, 5.417, 28.234], [4.001, 6.802, 30.343], [6.001, 8.302, 30.458], [5.896, 9.712, 28.359]]}, "superlattice_after_relaxing": {"cell_A": [[7.836, 0.0, 0.0], [0.0, 11.082, 0.0], [0.0, 0.0, 31.306]], "symbols": ["Ge", "Ge", "Ge", "Ge", "Ge", "Si", "Si", "Si", "Si", "Si", "Si", "Ge", "Si", "Ge", "Si", "Si", "Ge", "Si", "Ge", "Ge", "Ge", "Ge", "Ge", "Si", "Si", "Ge", "Ge", "Ge", "Si", "Si", "Ge", "Si", "Ge", "Ge", "Ge", "Ge", "Ge", "Si", "Si", "Si", "Si", "Si", "Si", "Ge", "Si", "Ge", "Si", "Si", "Ge", "Si", "Ge", "Ge", "Ge", "Ge", "Ge", "Si", "Si", "Ge", "Ge", "Ge", "Si", "Si", "Ge", "Si", "Si", "Si", "Si", "Si", "Si", "Si", "Si", "Si", "Si", "Si", "Si", "Si", "Si", "Si", "Sn", "Si", "Si", "Si", "Si", "Si", "Si", "Si", "Si", "Si", "Si", "Si", "Si", "Si", "Si", "Sn", "Si", "Sn", "Si", "Si", "Si", "Si", "Si", "Si", "Si", "Si", "Si", "Si", "Si", "Si", "Si", "Si", "Sn", "Si", "Si", "Si", "Si", "Si", "Si", "Si", "Si", "Si", "Si", "Si", "Si", "Si", "Si", "Sn", "Si", "Sn"], "positions_A": [[-0.007, 0.111, 0.966], [-0.013, 1.386, 3.025], [1.98, 2.758, 3.004], [1.938, 4.132, 0.985], [0.016, 11.012, 4.976], [0.031, 1.402, 6.869], [1.93, 2.787, 6.851], [1.962, 4.171, 4.944], [-0.007, 5.533, 0.996], [0.026, 6.891, 2.945], [1.932, 8.286, 3.015], [1.949, 9.785, 1.143], [0.019, 5.526, 4.887], [0.03, 6.898, 6.871], [1.99, 8.28, 6.89], [1.965, 9.612, 4.957], [3.944, 0.077, 0.955], [3.934, 1.385, 2.96], [5.856, 2.784, 3.032], [5.894, 4.102, 0.981], [3.905, 11.029, 4.879], [3.889, 1.405, 6.853], [5.911, 2.79, 6.85], [5.876, 4.228, 4.933], [3.92, 5.426, 1.123], [3.895, 6.891, 3.013], [5.911, 8.293, 3.0], [5.912, 9.7, 1.001], [3.902, 5.531, 4.994], [3.889, 6.897, 6.906], [5.845, 8.276, 6.869], [5.875, 9.671, 4.944], [0.013, 0.024, 8.823], [0.003, 1.391, 10.837], [1.988, 2.793, 10.849], [1.957, 4.165, 8.823], [0.009, 11.046, 12.813], [0.021, 1.373, 14.758], [1.929, 2.768, 14.733], [1.956, 4.159, 12.818], [0.013, 5.561, 8.867], [0.032, 6.884, 10.821], [1.93, 8.279, 10.842], [1.959, 9.642, 8.864], [0.011, 5.516, 12.752], [0.023, 6.914, 14.714], [1.986, 8.308, 14.698], [1.958, 9.64, 12.76], [3.907, 0.024, 8.872], [3.913, 1.391, 10.829], [5.846, 2.793, 10.853], [5.878, 4.199, 8.852], [3.908, 11.046, 12.746], [3.894, 1.377, 14.753], [5.907, 2.789, 14.739], [5.877, 4.196, 12.793], [3.905, 5.557, 8.831], [3.885, 6.885, 10.827], [5.908, 8.276, 10.838], [5.879, 9.688, 8.849], [3.905, 5.514, 12.803], [3.892, 6.913, 14.696], [5.844, 8.318, 14.702], [5.877, 9.686, 12.76], [7.845, -0.031, 16.659], [7.847, 1.446, 18.507], [1.948, 2.796, 18.542], [1.958, 4.166, 16.632], [0.088, 0.187, 20.469], [0.019, 1.428, 22.49], [1.959, 2.803, 22.496], [1.933, 4.129, 20.504], [0.019, 5.519, 16.675], [0.019, 6.906, 18.586], [1.954, 8.314, 18.548], [1.962, 9.68, 16.623], [7.807, 5.505, 20.517], [7.754, 6.805, 22.501], [1.849, 8.432, 22.43], [1.94, 9.864, 20.343], [3.906, -0.03, 16.707], [3.903, 1.444, 18.565], [5.883, 2.761, 18.535], [5.873, 4.209, 16.677], [3.83, 0.144, 20.516], [3.896, 1.422, 22.504], [5.872, 2.773, 22.477], [5.891, 4.085, 20.478], [3.894, 5.536, 16.605], [3.892, 6.9, 18.52], [5.876, 8.198, 18.459], [5.871, 9.707, 16.653], [3.931, 5.4, 20.347], [4.003, 6.81, 22.451], [6.002, 8.314, 22.591], [5.899, 9.733, 20.493], [7.828, 0.051, 24.454], [7.834, 1.446, 26.343], [1.94, 2.773, 26.349], [1.939, 4.137, 24.443], [0.092, 0.158, 28.28], [0.028, 1.461, 30.254], [1.962, 2.823, 30.269], [1.939, 4.146, 28.287], [0.0, 5.496, 24.457], [0.012, 6.915, 26.365], [1.955, 8.328, 26.37], [1.95, 9.82, 24.542], [7.814, 5.517, 28.306], [7.764, 6.787, 30.313], [1.851, 8.412, 30.285], [1.945, 9.84, 28.197], [3.937, 0.028, 24.446], [3.92, 1.443, 26.352], [5.893, 2.751, 26.363], [5.887, 4.118, 24.456], [3.83, 0.13, 28.302], [3.893, 1.451, 30.26], [5.875, 2.777, 30.243], [5.888, 4.119, 28.269], [3.908, 5.408, 24.544], [3.9, 6.908, 26.352], [5.876, 8.219, 26.274], [5.902, 9.721, 24.455], [3.928, 5.427, 28.191], [3.998, 6.793, 30.321], [6.005, 8.273, 30.414], [5.897, 9.718, 28.336]]}, "run_times": ["r²SCAN+rVV10 relaxation of a strained layer in VASP, 2 runs (32 atoms): 1,113 to 1,415 s each on 16 vCPUs (AMD EPYC, Intel Xeon).", "r²SCAN and HSE06 levels of a strained layer in VASP, 2 runs (32 atoms): 581 to 2,106 s each on 16 vCPUs (AMD EPYC).", "r²SCAN levels of a strained layer, without and with spin–orbit coupling, in VASP, 2 runs (32 atoms): 269 to 922 s each on 16 vCPUs (AMD EPYC, Intel Xeon).", "r²SCAN relaxation of the superlattice in VASP (128 atoms): 1,100 s on 60 vCPUs (AMD EPYC)."]}